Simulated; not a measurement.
{"formula": "V5WMn6", "space_group": "Cmmm", "property": "magnetic ground state among collinear orders", "method": {"name": "r²SCAN", "program": "dft", "known_error": "On metals of V to Ni other than oxides and halides in our tests, it told rightly whether a magnet has a net moment or is an antiferromagnet in 82 of 96, made strong magnets' net moments 14% too large on average, and gave moments to 13 of 22 that have no magnetic order. Its competing phases and elements may have used any of our builds. Put on one zero, their energies agreed within 0.13 meV per atom in nine of ten, but about one magnetic run in fifty ended in another state."}, "notes": ["The moments are spins alone, and a site's is that within a sphere whose radius is about 0.4 of its atom's shortest bond.", "A label such as V1 counts that element's sites, in the structure's order.", "The values with spin–orbit coupling rest on a further run, with no atom moved and the spins started along c. All the others leave it out.", "The polarisation is averaged over about 0.1 eV.", "Moments that are too large can reverse the polarisation's sign, as they do in iron.", "In our tests r²SCAN made most magnetic metals' net moments too large, a few by over half. A weak moment can be several times too large, and even a large one may not be real.", "The magnetic orders were compared without spin–orbit coupling, which is strong on W, and can change which is lowest.", "r²SCAN's large moments on V made several metals' volumes over 5% too large in our tests."], "caution": "Some of these results are doubtful; see the notes after them.", "values": {"magnetic_order": "ferrimagnetic", "kind_of_order_is_decided_in_this_method": true, "net_moment_μB_per_formula_unit": 2.19, "magnetisation_T": 0.16, "site_moments_μB": {"V1": -1.99, "V2": -2.01, "V3": -2.0, "W": -0.95, "Mn1": 2.59, "Mn2": 2.68}, "spin_polarisation_at_fermi_level_percent": 12, "with_spin_orbit": {"sizes_of_spin_moments_μB": {"V": 2.02, "W": 0.96, "Mn": 2.65}, "net_spin_moment_μB_per_formula_unit": 2.06}, "without_it_on_the_same_k_points": {"sizes_of_spin_moments_μB": {"V": 2.02, "W": 0.98, "Mn": 2.65}, "net_spin_moment_μB_per_formula_unit": 2.01}, "list_of_orders": [{"order": "the ground state's order (spins opposed in all of the Mn2–V2 pairs at 2.59 Å)", "energy_meV_per_magnetic_atom": 0}, {"order": "spins opposed in 2/3 of the Mn2–V2 pairs at 2.59 Å", "energy_meV_per_magnetic_atom": 173}, {"order": "no moments", "energy_meV_per_magnetic_atom": 198}]}, "structure": {"cell": {"a": 4.237, "b": 12.713, "c": 5.987}, "sites": [["V", "2a", 0, 0, 0], ["V", "4i", 0, 0.3335, 0], ["V", "4j", 0, 0.3325, 0.5], ["W", "2d", 0, 0, 0.5], ["Mn", "4l", 0, 0.5, 0.2503], ["Mn", "8n", 0, 0.1668, 0.2489]], "relaxed_in": "r²SCAN", "starting_structure": "a calculated one from the Alexandria database"}, "ground_state": {"method": "r²SCAN", "program": "dft", "energy_above_hull_meV_per_atom": 56}, "notes_on_the_results": {"notes": ["By their coarse meshes of k-points, the list's energies can be several meV off.", "Spins are opposed in all of the Mn2–V2 pairs at 2.59 Å and in all of the Mn2–V1 pairs at 2.59 Å.", "This is the lowest state found from 86 collinear starts. The list's distances and energies, per V or Mn atom, are from rougher runs with fewer k-points, on the structure relaxed from parallel spins. Some spins of a parallel start turned over by themselves, so there is no relaxed parallel state to compare with."]}}